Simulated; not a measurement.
{"formula": "Lu2In", "space_group": "P6_3/mmc", "property": "a calculation that gave no result", "of": {"calculation": "magnetocrystalline anisotropy", "settings": {"functional": "r2SCAN", "self-consistent": false}}, "method": {"name": "magnetocrystalline anisotropy, for the crystal as relaxed in r²SCAN", "program": "dft"}, "caution": "The crystal's structure or ground state is in some doubt; see the notes after the results.", "structure": {"cell": {"a": 5.237, "c": 6.556}, "sites": [["Lu", "2a", 0, 0, 0], ["Lu", "2c", "1/3", "2/3", 0.25], ["In", "2d", "1/3", "2/3", 0.75]], "relaxed_in": "r²SCAN", "starting_structure": "a calculated one from the Materials Project"}, "ground_state": {"method": "r²SCAN", "program": "dft", "energy_above_hull_meV_per_atom": 0, "magnetic_order": "ferromagnetic", "kind_of_order_is_decided_in_this_method": false}, "notes_on_the_results": {"notes": ["The anisotropy is not settled, since the spins' response to spin–orbit coupling could not be solved.", "The remaining notes are on the crystal's structure and ground state.", "The magnetic order is undecided, since the lowest states are too close to rank with confidence. DFT often gives a metal weak moments that the real one lacks, so this one's may not be real."]}, "run_times": {"this_calculation": ["r²SCAN single point with force-theorem magnetic anisotropy, stopped by an error (6 atoms, 294 k-points, spin-polarised): 26 s on 16 vCPUs (AMD EPYC)."]}}